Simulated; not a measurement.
{"material": "amorphous Si₅₄K₃₀B₈Na₈ oxide", "nominal_atomic_percent": {"B": 3.35, "K": 12.55, "Na": 3.35, "O": 58.16, "Si": 22.59}, "how_its_cells_were_made": "The learned potential PET-MAD-S 1.6 cooled 6 melts of about 99 atoms (starting temperature 3800 to 4500 K) at 100 to 120 K/ps, with its pressure corrected to DFT's, to 45% of their starting temperature, and then to 300 K in a few ps. VASP, in r²SCAN+rVV10 without spin, then relaxed each glass's atoms and volume at 0 K. Springs kept the hot anions from pairing. So fast a quench leaves more disorder than a real glass has, and the composition may really crystallise or unmix.", "caution": "Some of these results are doubtful; see the notes after them.", "cells": 6, "density": {"method": "The volume that VASP's r²SCAN+rVV10 gave after the learned potential's quench.", "known_error": "It was 4% from the measured density (root mean square) in 45 oxide glasses and dense films.", "g_per_cm3": 2.23}, "thermal_conductivity": {"method": "Calculated by the harmonic theory of Allen and Feldman, in r²SCAN+rVV10 without spin, by our plane-wave PAW DFT code. That relaxed each cell's atoms again at its volume, to 0.003 eV/Å, and found its force constants by perturbation theory, at 500 eV and Γ. They were interpolated to 4×4×4 wavevectors, with the long-ranged forces of the Born charges. A mode's diffusivity sums its couplings to the others by the heat flux, and we gave that sum's delta function a Gaussian's standard deviation of 1.2 to 1.3 meV, which is four spacings of the lower half of the modes. The modes have Bose–Einstein statistics, and the structure is frozen at every temperature. Anharmonicity, the long free paths of sound waves, any electrons' heat and a film's interfaces are left out.", "known_error": "It usually reads low, and it failed its check on films. For about 55 bulk oxide glasses at room temperature, it gave a median 0.8 of the measured value, and 0.65 to 1.1 for eight in ten. About a quarter of those were measured as diffusivities, which we multiplied by our own heat capacities. For 19 oxide and nitride films the median was 0.8 too, but that range was 0.5 to 1.6, and it predicted the changes between one laboratory's films no better than assuming none. In–Zn and In–Ga–Zn oxides read 0.45 to 0.75, and no oxide of Hf or Zr could be checked. Other temperatures are nearly unchecked, and the cold values can be much lower still, as Si₃N₄'s was at 100 K.", "numerical_tests": "In tests on three to fourteen oxide cells each, other k-points, a higher cutoff or HSE06 moved the value at 300 K by under 2%. Twice the atoms moved Al₂O₃'s by 2%, and SiO₂'s by −1 ± 8%. VASP's force constants, with our own sum, agreed within 3% in two cells.", "cautions": ["Some of these results are doubtful; see the notes after them."], "at_300_k_w_per_m_k": 0.569, "its_standard_error_over_the_cells": 0.02, "by_cell_at_300_k_w_per_m_k": {"1": 0.624, "2": 0.509, "3": 0.523, "4": 0.568, "5": 0.639, "6": 0.554}, "thermal_diffusivity_at_300_k_mm2_per_s": 0.336, "by_temperature_w_per_m_k": {"100 K": 0.343, "150 K": 0.433, "200 K": 0.493, "250 K": 0.537, "300 K": 0.569, "400 K": 0.615, "500 K": 0.645, "600 K": 0.664}, "notes_on_the_results": {"cautions": ["In cells 3 and 5, some interpolated modes away from Γ are imaginary, and are left out."]}}, "minimum_thermal_conductivity": {"method": "Cahill and Pohl's formula, for comparison, with the speeds of sound from Voigt's averages of VASP's r²SCAN+rVV10 elastic constants. For those a learned potential proposed how the ions follow a strain.", "known_error": "For about 75 oxides and nitrides, the value at 300 K was a median 1.0 times the measured one, and 0.7 to 1.6 for eight in ten. Such cells' Young's moduli average about a fifth under the measured ones, so the speeds are probably a tenth low.", "longitudinal_and_transverse_speeds_km_per_s": [4.08, 2.41], "at_300_k_w_per_m_k": 0.73, "at_high_temperature_w_per_m_k": 0.78}, "thermodynamics": {"method": "Our harmonic sums over the same r²SCAN+rVV10 modes of our DFT code, at constant volume.", "known_error": "They weren't checked against measurements. They leave out anharmonicity, expansion, the glass transition and the configurational entropy.", "heat_capacity_j_per_g_k": {"100 K": 0.356, "150 K": 0.494, "200 K": 0.601, "250 K": 0.688, "300 K": 0.76, "400 K": 0.868, "500 K": 0.941, "600 K": 0.991}, "vibrational_entropy_at_300_k_j_per_k_and_mole_of_atoms": 19.3, "zero_point_energy_mev_per_atom": 89.6}, "vibrations": {"method": "Our sums over the same harmonic r²SCAN+rVV10 modes and Allen–Feldman diffusivities of our DFT code, with the cells pooled. A participation ratio is 1 where all atoms share a mode's energy equally.", "known_error": "They weren't checked against measurements. In four cells of various glasses, VASP's wavenumbers agreed within about 5 cm⁻¹ (root mean square). So small a cell describes the lowest band poorly, and overstates a localised mode's participation ratio.", "columns": ["per cent of the modes", "their mean diffusivity in mm²/s", "per cent of the conductivity at 300 K", "their mean participation ratio at Γ", "per cent of the infrared intensity at Γ, by the Born charges of every cell"], "by_wavenumber_per_cm": {"0 to 100": [12.6, 0.548, 30.9, 0.24, 0.9], "100 to 200": [17.4, 0.403, 30.2, 0.3, 2.6], "200 to 300": [11.7, 0.295, 13.8, 0.36, 2.3], "300 to 400": [10.8, 0.251, 9.7, 0.38, 3.3], "400 to 500": [9.8, 0.258, 7.9, 0.39, 8.7], "500 to 600": [5.2, 0.127, 1.7, 0.23, 2.7], "600 to 700": [4.5, 0.177, 1.7, 0.26, 3.4], "700 to 800": [5.7, 0.172, 1.6, 0.22, 6.6], "800 to 900": [3.2, 0.061, 0.3, 0.13, 4.7], "900 to 1000": [4.5, 0.091, 0.4, 0.11, 20.8], "1000 to 1100": [7.7, 0.192, 1.1, 0.18, 24.8], "1100 to 1200": [5.1, 0.198, 0.6, 0.15, 11.2], "1200 to 1300": [0.6, 0.07, 0.0, 0.03, 1.8], "1300 to 1400": [0.4, 0.048, 0.0, 0.03, 1.6], "1400 to 1500": [0.4, 0.041, 0.0, 0.02, 2.4], "1500 to 1600": [0.1, 0.029, 0.0, 0.02, 0.2], "1900 to 2000": [0.3, 0.027, 0.0, 0.02, 1.8], "2000 to 2100": [0.1, 0.014, 0.0, 0.02, 0.4]}}, "dielectric_response": {"method": "Perturbation theory in r²SCAN+rVV10 by our DFT code, on a shifted 2×2×2 mesh, with the ions' part from the harmonic modes at Γ. One soft mode can dominate that part in a cell, so these are medians over every cell.", "known_error": "These weren't themselves checked against measurements. In 356 oxide cells both constants were a median 2% above those of a method in VASP, whose static constant erred by about 25% against measured oxides. That one was 1.6 to 1.8 times too high for five of nine films with much La or Zr, and only 0.4 to 0.6 of the four highest measured constants, those of Nb₂O₅, SrTa₂O₆, LaLuO₃ and a bismuth borate.", "electronic_dielectric_constant": 2.16, "static_dielectric_constant": 6.52, "mean_born_charges_e": {"B": 1.75, "K": 1.16, "Na": 1.05, "O": -1.56, "Si": 2.98}}, "notes_on_the_results": {"caution": ["In these cells, as last relaxed in r²SCAN+rVV10 by our DFT code, boron has only two neighbours within 2 Å at 8 of 20 sites. The learned potential's fast quench often leaves such atoms, which a real glass needn't have. In r²SCAN+rVV10, cells with them typically have a harmonic mode at 1,800 to 2,100 cm⁻¹, which cells without them lack."]}, "run_times": ["r²SCAN+rVV10 relaxation, perturbation theory with a field and Allen–Feldman sums in our DFT code, 6 runs (96 to 103 atoms): 433 to 635 s each on 16 vCPUs (AMD EPYC)."]}